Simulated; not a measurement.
{"formula": "K2AuSbCl6", "space_group": "P1", "property": "Mössbauer parameters", "of": {"nucleus": "197Au"}, "method": {"name": "r²SCAN+rVV10", "program": "dft", "known_error": "Those of linear gold(I) were 11 to 38% too small, and those of square-planar gold(III) up to 1.9 mm/s off, most of all where the measured one is near zero."}, "notes": ["Spin–orbit coupling is left out, which can move the gradients at and beside Au and Sb. In our tests it moved some heavy elements' by next to nothing, and Bi's in Bi₂Se₃ by over half.", "The remaining notes are on the crystal's structure and ground state.", "In our tests on compounds of Rh, Ir, Pd, Pt or Au with oxygen or a halogen, the gap in r²SCAN+rVV10 was typically 30 to 50% narrower than HSE06's, which may itself be too wide.", "With spin–orbit coupling a gap in r²SCAN+rVV10 is usually too narrow, so it needn't be nearer the real one than the gap without."], "caution": "The crystal's structure or ground state is in some doubt; see the notes after the results.", "structure": {"cell": {"a": 7.587, "b": 7.429, "c": 7.281, "alpha": 60.48, "beta": 89.85, "gamma": 61.12}, "sites": [["K", "1a", 0, 0, 0], ["K", "1a", 0.4462, 0.0528, 0.4204], ["Au", "1a", 0.2268, 0.6096, 0.8105], ["Sb", "1a", 0.6787, 0.6014, 0.1246], ["Cl", "1a", 0.0084, 0.1373, 0.3402], ["Cl", "1a", 0.3638, 0.0719, 0.8798], ["Cl", "1a", 0.452, 0.5031, 0.35], ["Cl", "1a", 0.5668, 0.4912, 0.8167], ["Cl", "1a", 0.8366, 0.671, 0.3609], ["Cl", "1a", 0.8801, 0.7702, 0.7963]], "relaxed_in": "r²SCAN+rVV10", "starting_structure": "a calculated one from the Alexandria database"}, "values": {"sites": {"Au": {"isomer_shift_mm_per_s": null, "quadrupole_splitting_mm_per_s": -3.98, "Vzz_1e21_V_per_m2": -37.3, "asymmetry": 0.21, "Vzz_axis": "towards a neighbouring Cl"}}}, "ground_state": {"method": "r²SCAN+rVV10", "program": "dft", "energy_above_hull_meV_per_atom": 76, "magnetic_order": "none"}, "notes_on_the_results": {"notes": ["The parameters are for atoms at rest. Velocities are for the γ ray of 77.3 keV. The splitting has the sign of eQVzz, for the ground level's tabulated quadrupole moment Q of +547 mb (Stone, IAEA, INDC(NDS)-0833, 2021).", "At Au the isomer shift comes out as +0.04 mm/s.", "By Löwdin's projections in the DFT code, Au's d orbitals hold 9.71 electrons, and dxy + dx²−y² − (dxz + dyz)/2 − dz² is +0.26, with z along the axis of Vzz. These counts move charge from anions to cations, so they compare only between sites with like neighbours, and to about 0.03 electron. A positive imbalance makes Vzz more positive, but uneven p orbitals, which aren't counted, often outweigh it.", "The isomer shift is against a source in Pt, from the density at the nucleus by a straight line that is fitted to the measured shifts of 12 sites. It misses those by nearly a fifth of their range, so the shift isn't given as a value.", "The remaining notes are on the crystal's structure and ground state.", "The crystal's relaxation moved far from the starting structure."]}, "run_times": {"this_property": ["r²SCAN+rVV10 single point with electric field gradients (10 atoms, 5×5×5 k-mesh): 43 s on 4 vCPUs (Intel Xeon).", "r²SCAN+rVV10 single point (10 atoms, 5×5×5 k-mesh): 19 s on 16 vCPUs (Intel Xeon).", "Together these used 7.9 vCPU-minutes."]}}